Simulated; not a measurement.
{"formula": "Y12Ni6Pt", "space_group": "Im-3", "property": "relaxed structure and formation energy", "method": {"name": "r²SCAN", "program": "dft", "known_error": "On alloys and other crystals with few anions or none in our tests, it missed measured formation enthalpies by 0.05 eV per atom and volumes by 1.5% on average. Its competing phases and elements may have used any of our builds. Put on one zero, their energies agreed within 0.13 meV per atom in nine of ten, but about one magnetic run in fifty ended in another state."}, "notes": ["A learned potential took the relaxation's first steps, and DFT finished it. No distortion of lower symmetry was looked for, except any that an order of spins or orbitals brings, so the crystal may be unstable against one.", "The values with spin–orbit coupling rest on a further run, with no atom moved and the spins started along c. All the others leave it out.", "The hull is built from a list of measured and predicted phases of these elements, in the same method. Most of those were relaxed by a learned potential and then loosely by DFT, which in a few left the potential's cell as it was.", "In our tests the cohesive energies of 22 transition metals missed by 0.4 eV per atom on average, and a compound carries its elements' errors in proportion.", "The states at the Fermi level are averaged over about 0.1 eV.", "The formation energy is relative to hcp Y (ferromagnetic in r²SCAN, unlike the real metal; the moments lower that metal by about 40 meV per Y atom), ferromagnetic fcc Ni and fcc Pt.", "Our list of phases has no other structure of this formula, so none was compared."], "caution": "Some of these results are doubtful; see the notes after them.", "structure": {"cell": {"a": 9.597}, "sites": [["Y", "24g", 0, 0.1857, 0.2985], ["Ni", "12e", 0.1232, 0, 0.5], ["Pt", "2a", 0, 0, 0]], "relaxed_in": "r²SCAN", "before_relaxation": {"source": "a calculated one from the Alexandria database", "space_group": "Im-3", "cell": {"a": 9.621}, "sites": [["Y", "24g", 0, 0.1843, 0.2979], ["Ni", "12e", 0.1252, 0, 0.5], ["Pt", "2a", 0, 0, 0]]}}, "values": {"formation_energy_eV_per_atom": -0.347, "energy_above_hull_meV_per_atom": 55, "cohesive_energy_eV_per_atom": 4.72, "band_gap_eV": 0.0, "states_at_fermi_level_per_eV_per_atom": 0.94, "unenhanced_sommerfeld_coefficient_mJ_per_K2_per_mol_of_atoms": 2.22, "density_g_per_cm3": 6.06, "volume_Å3_per_atom": 23.26, "magnetic_order": "ferromagnetic", "kind_of_order_is_decided_in_this_method": false, "net_moment_μB_per_formula_unit": 3.91, "formation_energy_with_spin_orbit_eV_per_atom": -0.346, "band_gap_with_spin_orbit_eV": 0.0, "states_at_fermi_level_with_spin_orbit_per_eV_per_atom": 1.02, "dimensions_of_bonding": 3, "is_polar": false, "nearest_neighbours_Å": {"Ni–Ni": 2.36, "Y–Ni": 2.67, "Y–Pt": 3.37}, "neighbours": {"Y": "4 Ni (1 at 2.67, 2 at 2.88 and 1 at 3.45 Å), 1 Pt at 3.37 Å and 9 Y (4 at 3.54, 1 at 3.56 and 4 at 3.59 Å)", "Ni": "1 Ni at 2.36 Å and 8 Y (2 at 2.67, 4 at 2.88 and 2 at 3.45 Å)", "Pt": "12 Y at 3.37 Å [icosahedron]"}, "lowest_mixture_of_other_formulas": [{"formula": "Y3Ni", "space_group": "Pnma", "share_of_atoms": 0.421, "formation_energy_eV_per_atom": -0.206, "structure_is_from": "the Materials Project"}, {"formula": "YNi", "space_group": "Pnma", "share_of_atoms": 0.421, "formation_energy_eV_per_atom": -0.374, "structure_is_from": "the Materials Project"}, {"formula": "Y2Pt", "space_group": "Pnma", "share_of_atoms": 0.158, "formation_energy_eV_per_atom": -0.998, "structure_is_from": "the Materials Project"}], "energy_above_that_mixture_meV_per_atom": 55}, "notes_on_the_results": {"notes": ["The magnetic order is undecided, since the lowest states are too close to rank with confidence. DFT often gives a metal weak moments that the real one lacks, so this one's may not be real."]}, "run_times": {"relaxation_and_ground_state": ["The learned potential PET-OMat, first guess at the structure, which DFT may not use (19 atoms): 11 s on 4 vCPUs (AMD EPYC).", "r²SCAN single point, 3 runs (19 atoms): from 23 s (5×5×5 k-mesh, light settings) to 42 s (3×3×3 k-mesh, spin-polarised) on 4 vCPUs (Intel Xeon), summing to 1.8 min.", "r²SCAN single point, 10 runs (spin-polarised): from 10 s to 2.8 min (both of those: 19 atoms, 5×5×5 k-mesh, light settings) on 16 vCPUs (Intel Xeon), summing to 7.8 min.", "r²SCAN relaxation (19 atoms, 5×5×5 k-mesh, spin-polarised, 5 steps): 52 s on 16 vCPUs (Intel Xeon).", "r²SCAN single point with band energies (19 atoms, 6×6×6 k-mesh, bands at 35 k-points, spin-polarised): 46 s on 16 vCPUs (Intel Xeon).", "r²SCAN single point with density of states (19 atoms, 4×4×4 k-mesh, 8×8×8 k-mesh for the density of states, spin-polarised): 25 s on 16 vCPUs (Intel Xeon).", "r²SCAN+SOC single point with density of states (19 atoms, 4×4×4 k-mesh, 8×8×8 k-mesh for the density of states): 3.0 min on 16 vCPUs (Intel Xeon).", "Together these used 3.5 vCPU-hours."]}}